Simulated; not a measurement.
{"formula": "Y6O5F8", "space_group": "C222", "property": "Bader charges", "method": {"name": "r²SCAN, with Bader's analysis of the density", "program": "our DFT code", "known_error": "In our tests on over 100 crystals, our DFT code's and VASP's mean charges of an element differed by 0.01 e in the median, and by about 0.3 e at most, in perchlorates, where our DFT code's match a calculation with all the electrons."}, "notes": ["A Bader charge is not an oxidation state: in a salt it's usually smaller, and in an alloy it also counts how the atoms share the space.", "Our own script averages the atoms' charges, and gives any maximum of the density on a bond between two like atoms of a non-metal or metalloid to those atoms.", "The remaining notes are on the crystal's structure and ground state.", "The gap in r²SCAN is typically 20 to 30% too narrow, by our tests."], "caution": "The crystal's structure or ground state is in some doubt; see the notes after the results.", "values": {"mean_charges_e": {"Y": 2.31, "O": -1.44, "F": -0.83}, "mean_basin_volumes_Å3": {"Y": 12.4, "O": 14.9, "F": 13.6}}, "structure": {"cell": {"a": 5.457, "b": 17.274, "c": 5.463}, "sites": [["Y", "4k", 0.25, 0.25, 0.7964], ["Y", "8l", 0.2318, 0.0877, 0.213], ["O", "2a", 0, 0, 0], ["O", "4g", 0, 0.1705, 0], ["O", "4g", 0, 0.3396, 0], ["F", "2b", 0, 0.5, 0], ["F", "2d", 0, 0, 0.5], ["F", "4h", 0, 0.1473, 0.5], ["F", "4h", 0, 0.2906, 0.5], ["F", "4h", 0, 0.4315, 0.5]], "relaxed_in": "r²SCAN", "starting_structure": "a calculated one from the Materials Project"}, "ground_state": {"method": "r²SCAN", "program": "our DFT code", "energy_above_hull_meV_per_atom": 77, "magnetic_order": "none"}, "notes_on_the_results": {"notes": ["The remaining notes are on the crystal's structure and ground state.", "The crystal's relaxation began in space group C2 with 19 atoms in the primitive cell, and ended within 0.03 Å of the higher symmetry of space group C222.", "Another structure of this formula, one from the Materials Project in space group P2_1/c, lies 64 meV per atom below the crystal."]}, "run_times": {"this_property": ["Our DFT code, r²SCAN single point with Bader charges (19 atoms, 192 k-points): 18 s on 16 vCPUs (AMD EPYC)."]}}